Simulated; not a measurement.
{"formula": "CaIr2GaAs", "space_group": "P4/nmm", "property": "band gap", "method": {"name": "HSE06, without phonons or spin–orbit coupling, but for the values that name the coupling", "program": "dft", "known_error": "In our tests HSE06 closed several narrow gaps, of up to 0.3 eV, and an optical one of 0.75 eV. A zero can also be false where the real crystal has a lower symmetry."}, "structure": {"origin_choice": 2, "cell": {"a": 4.084, "c": 10.655}, "sites": [["Ca", "2c", 0.25, 0.25, 0.2518], ["Ir", "2a", 0.75, 0.25, 0], ["Ir", "2c", 0.25, 0.25, 0.6401], ["Ga", "2b", 0.75, 0.25, 0.5], ["As", "2c", 0.25, 0.25, 0.8671]], "relaxed_in": "r²SCAN", "starting_structure": "a guess, made by putting other elements into another crystal's structure, and relaxing or resizing it with learned potentials"}, "values": {"band_gap_eV": 0.0, "band_gap_with_spin_orbit_eV": 0.0}, "ground_state": {"method": "r²SCAN", "program": "dft", "energy_above_hull_meV_per_atom": 10, "band_gap_eV": 0.0, "band_gap_with_spin_orbit_eV": 0.0, "magnetic_order": "none"}, "notes_on_the_results": {"notes": ["When HSE06 is made self-consistent with spin–orbit coupling, there is still no gap."]}, "run_times": {"this_property": ["HSE06 single point with band energies (10 atoms, 147 k-points, bands at 5 k-points): 39 s on 16 vCPUs (AMD EPYC).", "r²SCAN+SOC single point with band energies (10 atoms, 144 k-points, with a search for the band edges over many further k-points): 18 s on 16 vCPUs (AMD EPYC).", "HSE06+SOC single point with band energies (10 atoms, 147 k-points, bands at 4 k-points): 2.6 min on 32 vCPUs (AMD EPYC).", "Together these used 98 vCPU-minutes."]}}